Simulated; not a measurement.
{"formula": "Ce3Pd5Si", "space_group": "Imma", "property": "plasma frequency and Fermi velocity", "method": {"name": "r²SCAN", "program": "The DFT code and BoltzTraP2 26.3.1", "known_error": "In our tests on 28 metals, its plasma frequencies missed the measured ones by 13% in the median and were mostly too high, most of all in the magnets Fe and FeSn, at 1.7 and 2.6 times the measured."}, "notes": ["BoltzTraP2 interpolated the bands from 2450 irreducible k-points. The sums over the Fermi surface are at 300 K, without spin–orbit coupling. The plasma frequency is Drude's, unscreened. All electrons are taken to have one mean free path λ, which isn't calculated. Correlations that make electrons heavier are left out.", "These are the figures of the magnetic order that is given, and can change much with that order.", "Where Ce's 4f states lie at the Fermi level, their correlation can make the real velocity and plasma frequency far lower.", "The remaining notes are on the crystal's structure and ground state.", "r²SCAN leaves the 4f electron of trivalent Ce at the Fermi level, which can make an insulator a metal. A partly filled 4f shell has several states in r²SCAN, and a calculation can end in one that is up to 0.1 eV per atom above the lowest.", "r²SCAN can give a metal moments that are too large, or that the real one lacks, and can choose the wrong order."], "caution": "The crystal's structure or ground state is in some doubt; see the notes after the results.", "structure": {"cell": {"a": 7.351, "b": 13.103, "c": 7.594}, "sites": [["Ce", "4e", 0, 0.25, 0.6281], ["Ce", "8h", 0, 0.0495, 0.272], ["Pd", "4c", 0.25, 0.25, 0.25], ["Pd", "16j", 0.1993, 0.1059, 0.9379], ["Si", "4e", 0, 0.25, 0.0339]], "relaxed_in": "r²SCAN", "starting_structure": "a measured one from the Crystallography Open Database"}, "values": {"plasma_frequency_eV": 1.98, "rms_fermi_velocity_1e5_m_per_s": 2.21, "resistivity_times_mean_free_path_1e-16_ohm_m2": 33.5, "lowest_plasma_frequency_eV": 1.76, "highest_plasma_frequency_eV": 2.3, "resistivity_times_mean_free_path_along_best_axis_1e-16_ohm_m2": 26.7, "resistivity_times_mean_free_path_along_worst_axis_1e-16_ohm_m2": 38.4, "spin_polarisation_of_current_percent": -36}, "ground_state": {"method": "r²SCAN", "program": "dft", "energy_above_hull_meV_per_atom": 0, "magnetic_order": "ferromagnetic", "kind_of_order_is_decided_in_this_method": false}, "notes_on_the_results": {"notes": ["The plasma frequency is 2.30 eV along a, 1.83 along b and 1.76 along c, with a root mean square of 1.98.", "The resistivity times λ is 26.7 × 10⁻¹⁶ Ω m² along a, 38.3 along c and 38.4 along b, with a harmonic mean of 33.5.", "The mean plasma frequency is 1.12 eV for the majority spin and 1.63 eV for the minority spin, which add in squares. In these sums the two spins have 0.40 and 0.22 states per eV and atom, with root-mean-square velocities of 1.55 and 3.05 × 10⁵ m/s. With one relaxation time, the current's spin polarisation is 36%, in favour of the minority spin.", "The remaining notes are on the crystal's structure and ground state.", "The magnetic order is undecided, since an order that lay near or below parallel spins in rougher runs has no final run on this structure."]}, "run_times": {"this_property": ["r²SCAN single point with band energies, 21 runs (18 atoms, 294 k-points, spin-polarised): from 4.5 min (bands at 287 k-points) to 8.1 min (bands at 160 k-points) on 16 vCPUs (AMD EPYC), summing to 2.3 h.", "BoltzTraP2, band interpolation and Boltzmann transport, 4 runs (18 atoms): from 6 s (21 bands, 110 irreducible k-points) to 42 s (22 bands, 2,450 irreducible k-points) on 4 vCPUs (AMD EPYC), summing to 63 s.", "Together these used 38 vCPU-hours."]}}